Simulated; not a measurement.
{"formula": "Y6Ir5Al7", "space_group": "P6_3/mcm", "property": "optical response and colour of a metal", "method": {"name": "r²SCAN", "program": "dft", "known_error": "In our tests on 21 metals, its reflectance near 633 nm missed the measured one by 4 percentage points in the median, but by 19 to 28 in copper, TiN and AuAl₂, and in an earlier test by 38 in VN."}, "notes": ["The spectrum is that of independent particles, without local fields or spin–orbit coupling. The free electrons' damping isn't calculated, but taken as 0.1 eV. The transitions between bands are smeared by 0.1 eV, and their lifetimes, which would smooth peaks and dips, are left out.", "A reflectance is a flat surface's at normal incidence, and the colour is that of its mirror reflection in daylight. They and ε are means over polarisations. The film is free-standing and has that mean ε, and the sunlight is AM1.5G. The sphere is far smaller than the wavelength, and a value for a range is a mean over photon energy. The dip is the lowest clear local minimum from 390 to 750 nm, and its place is only rough.", "The lowest plasmon is taken as the first energy at which ε₁ rises through zero with an ε₂ under 2, or under 5 if that zero is sharp. The strongest peak of energy loss can lie far higher. Over 8 eV ε₁ often grazes zero, so the plasmon can be many eV wide, and another zero could have counted. Its energy hasn't been tested against measurement."], "values": {"unscreened_plasma_energy_of_free_electrons_eV": 1.7, "least_unscreened_plasma_energy_over_polarisations_eV": 1.51, "polarisation_of_plasmon_and_onset": "along c", "lowest_plasmon_eV": 16.45, "interband_onset_eV": null, "reflectance_percent": {"450 nm": 46, "550 nm": 52, "633 nm": 53, "650 nm": 53}, "permittivity_at_633_nm": {"ε1": 2.3, "ε2": 21}, "dip_in_reflectance": {"wavelength_nm": 410, "reflectance_percent": 39}, "interband_ε2": {"0.5 eV": 64, "0.75 eV": 44, "1 eV": 25, "1.25 eV": 23, "1.5 eV": 24, "2 eV": 21, "3 eV": 11, "5 eV": 8.1}, "colour_CIELAB": {"L*": 77, "a*": -1, "b*": 6, "C*": 7}, "sunlight_absorbed_by_an_opaque_piece_percent": 47, "daylight_through_a_10_nm_film_percent": 25, "width_of_hyperbolic_range_eV": 0.0, "absorption_of_a_small_sphere_in_water_um2_per_um3": {"400 to 700 nm": 16, "700 to 1350 nm": 4.8}, "mean_interband_ε2_from_800_to_2500_nm": 34}, "structure": {"cell": {"a": 9.468, "c": 8.526}, "sites": [["Y", "12k", 0.3263, 0, 0.0566], ["Ir", "4d", "1/3", "2/3", 0], ["Ir", "6g", 0.8251, 0, 0.25], ["Al", "2b", 0, 0, 0], ["Al", "12j", 0.1701, 0.6716, 0.25]], "relaxed_in": "r²SCAN", "starting_structure": "a guess, made by putting other elements into another crystal's structure, and relaxing or resizing it with learned potentials"}, "ground_state": {"method": "r²SCAN", "program": "dft", "energy_above_hull_meV_per_atom": 0, "magnetic_order": "none"}, "notes_on_the_results": {"notes": ["The free electrons' plasma energy is 1.70 eV (1.5 across c and 2.0 along c). The plasmon is given for light polarised along c, where the crystal conducts best. That polarisation's ε₁ first rises through zero at 0.24 eV, but with an ε₂ of 160 that is too damped to count as a plasmon. The lowest zero that is sharp, or has little loss, is the plasmon at 16.45 eV.", "For light polarised along c, the ε₂ of the transitions between bands is already over 1 at 0.3 eV, the lowest energy that is looked at, so no onset is given. A clear window, in which it stays under 1 just above the plasmon, is looked for only where the plasmon lies under 5 eV.", "At 633 nm, depending on the polarisation, it reflects 54% across c and 51% along c, a contrast of 3 points.", "The absorption of a small sphere of it in water has no strong, clear peak between 0.5 and 5 eV, but rises to 55 μm² per μm³ by 5 eV. The sphere's plasmon needs ε₁ near −3.5 and a small ε₂.", "From 0.72 eV to 1.93 eV, ε₁ is negative for one polarisation and positive for another, and that is the widest of several such stretches. But to count as hyperbolic it has to be larger in size than ε₂ in both, and no such range is 0.05 eV wide. Within that stretch it comes nearest at 1.00 eV, where ε is 7.7 + 20i across c and −15 + 37i along c."]}, "run_times": {"this_property": ["r²SCAN single point with independent-particle optics (36 atoms, 5×5×5 k-mesh, 475 bands, k·p interpolation between the k-points): 2.9 min on 16 vCPUs (Intel Xeon)."]}}